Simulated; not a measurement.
{"formula": "Rb2Sn2O3", "space_group": "R-3m", "property": "electric field gradients and quadrupole couplings", "method": {"name": "r²SCAN", "program": "dft", "known_error": "In our tests on 74 crystals, 83 quadrupole couplings of various elements lay typically 10% from the measured ones, and within 25% four times in five, though small ones can be far off."}, "notes": ["The gradients are for atoms at rest. Vzz is the tensor's principal value of largest size. A coupling is the size of eQVzz/h, for the isotope's tabulated quadrupole moment Q (Stone, IAEA, INDC(NDS)-0833, 2021). A site's number counts its element's sites in the structure's order.", "Spin–orbit coupling is left out, which can move the gradients at and beside Sn. In our tests it moved some heavy elements' by next to nothing, and Bi's in Bi₂Se₃ by over half.", "The remaining notes are on the crystal's structure and ground state.", "The gap in r²SCAN is typically 20 to 30% too narrow, by our tests."], "structure": {"cell": {"a": 6.111, "c": 15.128}, "sites": [["Rb", "3a", 0, 0, 0], ["Rb", "3b", 0, 0, 0.5], ["Sn", "6c", 0, 0, 0.2357], ["O", "9d", 0.5, 0, 0.5]], "relaxed_in": "r²SCAN", "starting_structure": "a measured one from the Crystallography Open Database"}, "values": {"sites": {"Rb1": {"Vzz_1e21_V_per_m2": -7.7, "asymmetry": 0.0, "Vzz_axis": "along c", "isotope": "87Rb", "quadrupole_coupling_size_MHz": 24.9, "highest_NQR_line_MHz": 12.4}, "Rb2": {"Vzz_1e21_V_per_m2": 7.43, "asymmetry": 0.0, "Vzz_axis": "along c", "isotope": "87Rb", "quadrupole_coupling_size_MHz": 24.0, "highest_NQR_line_MHz": 12.0}, "Sn": {"Vzz_1e21_V_per_m2": -20.9, "asymmetry": 0.0}, "O": {"Vzz_1e21_V_per_m2": 9.52, "asymmetry": 0.09, "isotope": "17O", "quadrupole_coupling_size_MHz": 5.89, "highest_NQR_line_MHz": 1.77}}}, "ground_state": {"method": "r²SCAN", "program": "dft", "energy_above_hull_meV_per_atom": 0, "magnetic_order": "none"}, "run_times": {"this_property": ["r²SCAN single point with electric field gradients (7 atoms, 6×6×6 k-mesh): 6 s on 4 vCPUs (AMD EPYC)."]}}